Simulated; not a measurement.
{"fragment": "Ti(N(CH3)2)2Cl2", "formula": "TiC4H12N2Cl2", "face": "C54-TiSi₂(111)", "about": "Part of a network of reactions for the thermal atomic layer deposition of TiSi2 on itself. The slab was cut from the crystal at rev-vdW-DF2's lattice (a = 4.805, b = 8.267, c = 8.541 Å), and is 6.9 Å thick, with its lowest 42% of atoms held and Si outermost. In rev-vdW-DF2 it had the lowest surface energy of 26 endings of 9 low-index faces that aren't polar, each in its smallest cell, at chemical potentials midway between those of the film's equilibria with its two neighbouring solids. In rev-vdW-DF2's tests of this slab with Cl, CO and an adatom, a finer k-mesh than the energies' moved an energy of adsorption by up to 0.01 eV (1.1%), a wider cell (where the site was the same) by 0.006 eV (0.5%), and more held layers by 0.04 eV (3.5%), where the percentages are of those energies' mean size. The film is taken to be this form of the crystal, though it may grow in another, or be amorphous.", "method": "Plane-wave PAW DFT. rev-vdW-DF2 made the structures and vibrations, from starts that learned potentials proposed, and r²SCAN+rVV10, optB88-vdW and RPBE are single points on those structures. optB88-vdW is close kin to rev-vdW-DF2, so their agreement shows little, and RPBE has no dispersion, so it binds large fragments too weakly. A star marks what is adsorbed. Each fragment is alone in its cell on a clean face, where a film that grows is crowded and rough. Energies are electronic, with no zero-point energy unless they say so. The slab is Ti24Si48, with its lowest 30 atoms held, in a cell of 1.36 nm² by 25 Å, with a dipole correction. Its k-mesh is 2×2 shifted for structures and 3×3 for energies, which are extrapolated from a Gaussian smearing of 0.2 eV. Each energy had a search for lower electronic states. rev-vdW-DF2's also tested for a magnet, and the other methods have spin only where it found one. Free molecules and solids were relaxed in rev-vdW-DF2 too, in cells and meshes of their own, and each method has one cutoff for them and the slab. Atoms count as bonded within 1.22 times the sum of their covalent radii plus 0.1 Å, and hollows of different stacking aren't told apart. Wavenumbers are with the slab held still, so by the reduced mass the stretch of a bond to one of its atoms is too low, by up to about half where that atom is much the lighter.", "search": "The learned potential PET-MAD relaxed 64 starts, which were made by bringing the free molecule down onto the face, and as that could put its centre on the slab, 48 more that were docked. It then tried 32 changes to the lowest. Another learned potential relaxed 96 more starts. DFT relaxed 3 of the proposed structures.", "known_errors": ["Against 9 binding energies of H, O and small molecules on Ru, Rh and Ir, derived from measurements, the mean absolute error was 0.33 eV (29% of the mean size) in rev-vdW-DF2, 0.49 (43%) in r²SCAN+rVV10, 0.33 (29%) in optB88-vdW and 0.29 (25%) in RPBE. In rev-vdW-DF2, all of them were too strong. RPBE's error is mostly that of NH₃ and two alkanes, which it binds too weakly or not at all. In rev-vdW-DF2, 7 differences between them of over 0.2 eV (0.61 on average) were 25% off, and 100% had the right sign. So rev-vdW-DF2 missed our pass mark (0.2 eV and 25%, with differences under 50% off and 85% right in sign). Trends between faces are barely tested. No measured case had a halogen, a precursor or a large ligand, or was on Mo or a compound.", "In all 26 whole reactions that were checked against tabulated enthalpies (of metal halides, carbonyls and RuO₄), all four methods put the way from the gaseous precursor to the film too far uphill, by a mean 1.6 to 1.9 eV a molecule (47% to 57% of the mean size). Their spread doesn't show this error, and how it's shared among the steps is unknown.", "A random 75 early fragments were searched again, about three times as hard and from another seed. In rev-vdW-DF2 that found a state over 0.1 eV lower (3% of a mean formation energy) in 6 of them, by at most 0.8 eV. The larger ones among them had had about 50 to 65 starts on PET-MAD, where later ones have 112."], "adsorption_energy_eV": {"reaction": "Ti(N(CH3)2)2Cl2(g) → Ti(N(CH3)2)2Cl2*", "rev-vdW-DF2": -1.73, "r²SCAN+rVV10": -1.84, "optB88-vdW": -1.83, "RPBE": 0.17, "range": "2.01 eV, 144% of their mean size (0.11 eV without RPBE)", "signs": "differ, but only by RPBE's"}, "formation_energy_eV": {"reaction": "Ti(solid) + 4 CH4(g) + 2 NH3(g) + 2 HCl(g) → Ti(N(CH3)2)2Cl2* + 6 H2(g)", "rev-vdW-DF2": -1.7, "r²SCAN+rVV10": -1.53, "optB88-vdW": -2.09, "RPBE": 1.21, "range": "3.30 eV, 202% of their mean size (0.56 eV without RPBE)", "signs": "differ, but only by RPBE's"}, "desorption": {"about": "Whole, by detailed balance with an ideal gas, assuming that every collision sticks with no barrier, on 15 sites a nm². It may react sooner. The adsorbate's atoms vibrate harmonically on a rigid slab, with imaginary modes and those under 50 cm⁻¹ raised to that, which understates the entropy of what is loosely bound.", "°C": [200, 300, 400], "rev-vdW-DF2_zero_point_change_on_adsorbing_eV": 0.11, "free_energy_of_adsorption_at_10_Pa_eV": {"rev-vdW-DF2": [0.01, 0.36, 0.7], "r²SCAN+rVV10": [-0.1, 0.25, 0.59], "optB88-vdW": [-0.08, 0.27, 0.61]}, "log10_rate_constant_per_s": {"rev-vdW-DF2": [3.9, 6.9, 8.9], "r²SCAN+rVV10": [2.7, 5.9, 8.1], "optB88-vdW": [2.9, 6.1, 8.3], "range": [1.2, 1.0, 0.8]}, "unbound_at_this_structure_or_too_weakly_bound_for_a_rate_in": ["RPBE"]}, "in_rev-vdW-DF2": {"bonded": "Ti to 2 Si and 1 Ti; N to 1 Si (×2)", "bonds_to_the_slab_Å": {"Ti1–Ti(s)": [2.79], "Ti1–Si(s)": [2.79, 2.89], "N6–Si(s)": [1.85], "N15–Si(s)": [1.86]}, "own_bonds_Å": {"Ti1–N6": 2.3, "C2–N6": 1.48, "N6–C7": 1.48, "Ti1–N15": 2.28, "C11–N15": 1.49, "N15–C16": 1.49, "Ti1–Cl20": 2.27, "Ti1–Cl21": 2.26}, "bader_charge_e": -0.98, "bader_charges_e": {"Ti1": 1.58, "C2": 0.3, "N6": -1.38, "C7": 0.3, "C11": 0.29, "N15": -1.37, "C16": 0.29, "Cl20": -0.59, "Cl21": -0.59}, "work_function_eV": {"clean": 4.68, "with_it": 4.39}, "d_band_centre_of_the_bonded_atoms_when_clean_eV": 1.13, "largest_move_of_a_slab_atom_Å": 0.28, "wavenumbers_cm-1": "44 52 64 69 76 117 145 176 182 195 199 224 244 250 262 265 269 293 301 311 328 343 415 446 455 496 500 874 884 1004 1011 1068 1069 1090 1095 1128 1129 1199 1202 1386 1386 1411 1412 1417 1419 1429 1429 1437 1439 1446 1447 2903 2908 2911 2912 2979 2981 2985 2988 3030 3030 3041 3043", "poses_and_their_eV_above_it_on_the_structures_mesh": [["Ti to 2 Si and 1 Ti; N to 1 Si (×2)", 0.0], ["Ti to 2 Si and 1 Ti; N to 1 Si (×2)", 0.59], ["Ti to 2 Si; N to 1 Si (×2); Cl to 1 Ti", 0.75]], "structure_Å": "Ti1 0.00 0.00 1.79; C2 -0.69 -3.13 2.43; H3 -0.42 -3.09 3.49; H4 0.22 -3.30 1.84; H5 -1.38 -3.97 2.26; N6 -1.34 -1.86 2.03; C7 -2.61 -1.74 2.79; H8 -3.20 -2.67 2.67; H9 -3.21 -0.90 2.42; H10 -2.39 -1.58 3.85; C11 0.82 3.03 2.70; H12 1.54 3.87 2.60; H13 0.68 2.81 3.77; H14 -0.14 3.34 2.28; N15 1.35 1.83 2.01; C16 2.74 1.61 2.46; H17 2.74 1.34 3.53; H18 3.22 0.81 1.90; H19 3.33 2.54 2.32; Cl20 1.60 -1.18 2.88; Cl21 -1.69 1.22 2.66; Ti(s) -0.05 0.03 -1.00; Si(s) -1.56 -1.68 0.20; Si(s) 1.26 2.02 0.16"}, "run_times": ["a search for a fragment's poses with the learned potential PET-MAD (93 atoms): 564 s on 16 vCPUs (AMD EPYC).", "relaxations with a learned potential, and not DFT (93 atoms): 21 s on one shared H100.", "rev-vdW-DF2 relaxation of a slab, 4 runs (72 to 93 atoms): 25 to 246 s each on 16 vCPUs (AMD EPYC).", "rev-vdW-DF2 single point on a slab, with a search for lower electronic states, 3 runs (72 to 93 atoms): 14 to 273 s each on 16 vCPUs (AMD EPYC).", "r²SCAN+rVV10 single point on a slab, with a search for lower electronic states, 2 runs (72 to 93 atoms): 85 to 219 s each on 16 vCPUs (AMD EPYC).", "optB88-vdW single point on a slab, with a search for lower electronic states, 2 runs (72 to 93 atoms): 27 to 56 s each on 16 vCPUs (AMD EPYC).", "RPBE single point on a slab, with a search for lower electronic states, 2 runs (72 to 93 atoms): 19 to 45 s each on 16 vCPUs (AMD EPYC).", "rev-vdW-DF2 force constants of an adsorbate by finite differences in the DFT code, 4 runs (93 atoms): 475 to 646 s each on 16 vCPUs (AMD EPYC)."]}